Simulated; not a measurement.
{"formula": "Ag3NiBr8", "space_group": "C2/m", "property": "band gap", "method": {"name": "HSE06, without phonons or spin–orbit coupling", "program": "dft", "known_error": "In our tests on 44 magnetic insulators of 3d metals, HSE06 missed the measured gap, mostly an edge of absorption, by 0.7 eV on average, and was usually too wide."}, "notes": ["Whether the gap is direct is judged in the zone of the magnetic cell, which is twice as large as the crystal's primitive cell and folds its bands.", "HSE06 can hold up moments and open a false gap in a compound that is really a metal, as many with one d electron or a mixed valence are.", "The remaining notes are on the crystal's structure and ground state.", "r²SCAN+U+rVV10 can choose the wrong magnetic order, or give one to a crystal that really has none."], "caution": "The crystal's structure or ground state is in some doubt; see the notes after the results.", "values": {"band_gap_eV": 0.32, "gap_type": "indirect", "least_direct_gap_eV": 0.7, "sizes_of_the_largest_moments_within_atomic_spheres_μB": {"Ni": 1.65, "Ag": 0.31, "Br": 0.27}}, "structure": {"cell": {"a": 14.195, "b": 7.404, "c": 7.13, "beta": 122.38}, "sites": [["Ag", "2a", 0, 0, 0], ["Ag", "4e", 0.25, 0.25, 0], ["Ni", "2b", 0, 0.5, 0], ["Br", "4i", 0.2601, 0, 0.2651], ["Br", "4i", 0.2772, 0, 0.7656], ["Br", "8j", -0.0064, 0.2544, 0.7461]], "relaxed_in": "r²SCAN+U+rVV10 (U = 2.4 eV on Ni)", "starting_structure": "a calculated one from the Alexandria database"}, "ground_state": {"method": "r²SCAN+U+rVV10", "program": "dft", "energy_above_hull_meV_per_atom": 25, "band_gap_eV": 0.0, "magnetic_order": "antiferromagnetic"}, "notes_on_the_results": {"notes": ["The remaining notes are on the crystal's structure and ground state.", "The crystal comes out as a metal with its U, which suits insulators: a U favours moments, and an order of charges or orbitals that would open a gap can be missed."]}, "run_times": {"this_property": ["HSE06 single point with band energies, 3 runs (24 atoms, 24 k-points, spin-polarised): from 1.8 min (bands at 8 k-points) to 6.1 min (bands at 5 k-points) on 32 vCPUs (Intel Xeon), summing to 10 min.", "PBEsol+U single point, 2 runs (24 atoms, 4 k-points, spin-polarised): 11 to 15 s each on 4 vCPUs (Intel Xeon).", "PBEsol+U search for the lowest filling of the orbitals (24 atoms, 4 k-points, spin-polarised, light settings): 13 s on 4 vCPUs (Intel Xeon).", "Together these used 5.6 vCPU-hours."]}}